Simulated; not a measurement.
{"formula": "K3NbO(HF2)F5", "space_group": "C2/c", "property": "elastic stiffness", "method": {"name": "r²SCAN, from the stresses under small strains with the atoms relaxed, at 0 K", "program": "dft", "known_error": "In our tests of r²SCAN on semiconductors and insulators without moments, the bulk modulus was typically 6% from the measured one (167 crystals), and the shear modulus 4%, mostly too high (57)."}, "notes": ["The remaining notes are on the crystal's structure and ground state.", "In a wide-gap oxide of Ti, V, Nb, Ta, Mo or W, the gap in r²SCAN is typically 0 to 15% below the measured edge of absorption, by our tests."], "caution": "Some of these results are doubtful; see the notes after them.", "values": {"bulk_modulus_GPa": null, "shear_modulus_GPa": null, "young_modulus_GPa": null, "poisson_ratio": null, "elastically_stable": null, "elastic_constants_GPa": null, "density_g_per_cm3": 2.88}, "structure": {"cell": {"a": 8.86, "b": 13.758, "c": 6.832, "beta": 92.94}, "sites": [["K", "4e", 0, 0.1459, 0.25], ["K", "8f", 0.2224, 0.3965, 0.2183], ["Nb", "4e", 0, 0.6707, 0.25], ["O", "4e", 0, 0.5438, 0.25], ["H", "4a", 0, 0, 0], ["F", "4e", 0, 0.822, 0.25], ["F", "8f", 0.0341, 0.3128, 0.4691], ["F", "8f", 0.1267, 0.0111, 0.4994], ["F", "8f", 0.2166, 0.3114, 0.8133]], "relaxed_in": "r²SCAN", "starting_structure": "a calculated one from the Materials Project"}, "ground_state": {"method": "r²SCAN", "program": "dft", "energy_above_hull_meV_per_atom": 16, "magnetic_order": "none"}, "notes_on_the_results": {"notes": ["A strain of about 1% moves atoms by up to 0.37 Å, too far for the stresses to be taken as linear in it, so there are no reliable elastic constants. The crystal is very soft along that motion, or unstable. Atoms of the site F1, counting that element's sites in the structure's order, move furthest, one of them roughly along c, under the strain ε₂ = +1%, ε₄ = −1.5% (x along a and y in the plane of a and b).", "A linear fit to the stresses all the same gives, in GPa, C₁₁ = 55.0, C₁₂ = 19.1, C₁₃ = 17.8, C₂₂ = 36.9, C₂₃ = 17.7, C₃₃ = 41.4, C₄₄ = −0.9, C₅₅ = 12.5, C₆₆ = −6.8, C₁₅ = −4.2, C₂₅ = 1.2, C₃₅ = 1.2, C₄₆ = −16.5 (atoms relaxed under strains of about 1%, x along a and y in the plane of a and b). By those the crystal would be mechanically unstable, but such a fit can't show that it is. These numbers may be far off, and don't count as results."]}, "run_times": {"this_property": ["r²SCAN relaxation in a fixed cell for the elastic constants, 8 runs (26 atoms, 60 k-points): from 20 s (5 steps) to 42 s (8 steps) on 16 vCPUs (AMD EPYC), summing to 4.3 min."]}}